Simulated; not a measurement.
{"formula": "LaIr4Sn6", "space_group": "I-42m", "property": "plasma frequency and Fermi velocity", "method": {"name": "r²SCAN", "program": "The DFT code and BoltzTraP2 26.3.1", "known_error": "In our tests on 28 metals, its plasma frequencies missed the measured ones by 13% in the median and were mostly too high, most of all in the magnets Fe and FeSn, at 1.7 and 2.6 times the measured."}, "notes": ["BoltzTraP2 interpolated the bands from 196 irreducible k-points. The sums over the Fermi surface are at 300 K, without spin–orbit coupling. The plasma frequency is Drude's, unscreened. All electrons are taken to have one mean free path λ, which isn't calculated. Correlations that make electrons heavier are left out."], "values": {"plasma_frequency_eV": 2.82, "rms_fermi_velocity_1e5_m_per_s": 4.61, "resistivity_times_mean_free_path_1e-16_ohm_m2": 32.7, "lowest_plasma_frequency_eV": 1.31, "highest_plasma_frequency_eV": 3.33, "resistivity_times_mean_free_path_along_best_axis_1e-16_ohm_m2": 24.1, "resistivity_times_mean_free_path_along_worst_axis_1e-16_ohm_m2": 113}, "structure": {"cell": {"a": 7.061, "c": 9.658}, "sites": [["La", "2a", 0, 0, 0], ["Ir", "8i", 0.185, 0.185, 0.4193], ["Sn", "4c", 0, 0.5, 0], ["Sn", "8i", 0.1665, 0.1665, 0.698]], "relaxed_in": "r²SCAN", "starting_structure": "a calculated one from the Alexandria database"}, "ground_state": {"method": "r²SCAN", "program": "dft", "energy_above_hull_meV_per_atom": 0, "magnetic_order": "none"}, "notes_on_the_results": {"notes": ["The plasma frequency is 3.33 eV in the ab plane and 1.31 along c, with a root mean square of 2.82. On their own k-mesh, these sums have 0.31 states per eV and atom at the Fermi level.", "The resistivity times λ is 24.1 × 10⁻¹⁶ Ω m² in the ab plane and 113 along c, with a harmonic mean of 32.7."]}, "run_times": {"this_property": ["r²SCAN single point with band energies (11 atoms, 192 k-points, bands at 40 k-points): 31 s on 4 vCPUs (Intel Xeon).", "r²SCAN single point with band energies, 4 runs (11 atoms, 192 k-points): from 29 s (bands at 196 k-points) to 51 s (bands at 320 k-points) on 16 vCPUs, summing to 2.5 min.", "BoltzTraP2, band interpolation and Boltzmann transport, 3 runs (11 atoms, 4 bands): from 3 s (40 irreducible k-points) to 4 s (196 irreducible k-points) on 4 vCPUs (AMD EPYC), summing to 10 s.", "Together these used 44 vCPU-minutes."]}}